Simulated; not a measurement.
{"step": "Me-amd* → CH3CNCH3* + CH3N*", "abbreviations": {"Me-amd": "N,N'-dimethylacetamidinate, C4H9N2"}, "face": "ScSi(010)", "about": "Part of a network of reactions for the thermal atomic layer deposition of ScSi on itself. The slab was cut from the crystal at rev-vdW-DF2's lattice (a = 3.975, b = 9.870, c = 3.658 Å), and is 7.6 Å thick, with its lowest 50% of atoms held and Sc and Si outermost. In rev-vdW-DF2 it had the lowest surface energy of 26 endings of 9 low-index faces that aren't polar, each in its smallest cell, at chemical potentials midway between those of the film's equilibria with its two neighbouring solids. In rev-vdW-DF2's tests of this slab with Cl, CO and an adatom, a finer k-mesh than the energies' moved an energy of adsorption by up to 0.01 eV (0.6%), a wider cell (where the site was the same) by 0.007 eV (0.3%), and more held layers by 0.02 eV (1.1%), where the percentages are of those energies' mean size. Its low work function can bring the program's warning of density in the vacuum, but 7.5 Å more vacuum moved the energies of HN(CH₃)₂, CH₃ and Br by at most 0.001 eV (0.1% of their binding).", "method": "Plane-wave PAW DFT in our DFT code. rev-vdW-DF2 made the structures and vibrations, from starts that learned potentials proposed, and r²SCAN+rVV10, optB88-vdW and RPBE are single points on those structures. optB88-vdW is close kin to rev-vdW-DF2, so their agreement shows little, and RPBE has no dispersion, so it binds large fragments too weakly. A star marks what is adsorbed. Each fragment is alone in its cell on a clean face, where a film that grows is crowded and rough. Energies are electronic, with no zero-point energy unless they say so. The slab is Sc32Si32, with its lowest 32 atoms held, in a cell of 1.16 nm² by 25 Å, with a dipole correction. Its k-mesh is 2×2 shifted for structures and 3×3 for energies, which are extrapolated from a Gaussian smearing of 0.2 eV. Each energy had a search for lower electronic states. rev-vdW-DF2's also tested for a magnet, and the other methods have spin only where it found one. Wavenumbers are with the slab held still, so by the reduced mass the stretch of a bond to one of its atoms is too low, by up to about half where that atom is much the lighter. Reactants and products are each at their lowest found, and apart, from runs that aren't among those timed here. Atoms count as bonded within 1.22 times the sum of their covalent radii plus 0.1 Å, and hollows of different stacking aren't told apart.", "search": "The learned potential PET-MAD began 18 scans and 40 guesses with the bonds half made, and refined the lowest, which it also tried at 24 other places. Another learned potential climbed from 32 copies of the lowest tops. DFT tried 4 of the lowest paths, and a lower one may exist. Moves between sites and conformers are taken to be faster than the step. One calculator jumped between all these structures, which is the likely cause of any warning on its trajectory's energy.", "known_errors": ["Against 15 barriers of small molecules on Ru, Rh, Ir and NiAl, derived from measurements (three are those of functionals that match molecular beams, one of them RPBE), the mean absolute error was 0.41 eV (46% of the mean size) in rev-vdW-DF2, 0.50 (55%) in r²SCAN+rVV10, 0.35 (39%) in optB88-vdW and 0.16 (18%) in RPBE. On average rev-vdW-DF2 put the 7 from the gas 0.56 eV (77%) too low, the 5 splittings on the surface 0.29 eV (31%) too low and the 3 recombinations 0.28 eV (22%) too high. In rev-vdW-DF2, 29 differences between them of over 0.2 eV (0.87 on average) were 58% off, and 86% had the right sign. So rev-vdW-DF2 missed our pass mark (0.2 eV and 25%, with differences under 50% off and 85% right in sign). RPBE met it. Trends between faces are barely tested. No measured case had a halogen, a precursor or a large ligand, or was on Mo or a silicide.", "A random 162 steps were searched again on PET-MAD alone, about three times as hard and from another seed. In rev-vdW-DF2 its top was over 0.1 eV lower (about 14% of a typical barrier) in 24, and that much higher in 11. Only 10 of the lower ones were converged saddles that lead to the products, and those were at most 0.5 eV lower.", "As a test of the program alone, VASP made r²SCAN+rVV10 single points on the same structures for 1099 steps of smaller fragments without spin. Its barriers differed from our DFT code's by a mean 0.004 eV (0.6% of their mean size), and by at most 0.03."], "outcome": "The top is a saddle that was converged on DFT's forces, with a negative curvature along its mode. DFT relaxations from its two sides gave the structures before and after it. Those could stop at 0.05 eV/Å, so either may be a shelf and no true minimum.", "top_above_the_reactants_eV": {"rev-vdW-DF2": 1.65, "r²SCAN+rVV10": 1.8, "optB88-vdW": 1.56, "RPBE": 2.02, "range": "0.46 eV, 26% of their mean size (0.24 eV without RPBE)"}, "reaction_energy_eV": {"rev-vdW-DF2": 0.76, "r²SCAN+rVV10": 0.86, "optB88-vdW": 0.73, "RPBE": 0.98, "range": "0.25 eV, 30% of their mean size (0.13 eV without RPBE)", "signs": "agree"}, "rates": {"about": "By transition-state theory, at kT/h over the highest in free energy of the top and the two sides, with no tunnelling, diffusion or count of equivalent paths. Where two fragments meet, a constant is per site, and is to be multiplied by both coverages. The adsorbate's atoms vibrate harmonically on a rigid slab, with imaginary modes and those under 50 cm⁻¹ raised to that, which understates the entropy of what is loosely bound.", "°C": [200, 300, 400], "forward": {"rev-vdW-DF2_zero_point_change_to_the_top_eV": -0.14, "rev-vdW-DF2_prefactor_over_the_top_at_300_°C_per_s": "1.1e+12", "log10_rate_constant_per_s": {"rev-vdW-DF2": [-4.0, -1.2, 0.8], "r²SCAN+rVV10": [-5.7, -2.6, -0.3], "optB88-vdW": [-3.2, -0.5, 1.5], "RPBE": [-8.0, -4.5, -2.0], "range": [4.8, 4.0, 3.5], "range_without_RPBE": [2.5, 2.1, 1.8]}}, "backward": {"rev-vdW-DF2_zero_point_change_to_the_top_eV": -0.01, "rev-vdW-DF2_prefactor_over_the_top_at_300_°C_per_s": "6.1e+11", "log10_rate_constant_per_s": {"rev-vdW-DF2": [2.5, 4.1, 5.3], "r²SCAN+rVV10": [1.9, 3.6, 4.8], "optB88-vdW": [3.0, 4.5, 5.6], "RPBE": [0.8, 2.7, 4.1], "range": [2.2, 1.8, 1.5], "range_without_RPBE": [1.1, 0.9, 0.8]}}}, "in_rev-vdW-DF2": {"apart": {"Me-amd*": "N to 1 Sc (×2)", "CH3CNCH3*": "C to 1 Sc; C to 2 Sc; N to 1 Sc", "CH3N*": "C to 1 Sc; H to 1 Sc; N to 2 Sc and 1 Si"}, "along_the_path": {"before": {"eV_against_the_top_on_the_structures_mesh": -0.78, "parting_N5–C6_Å": 1.46, "bonded": "N to 2 Sc (×2); C to 2 Sc"}, "top": {"eV_against_the_top_on_the_structures_mesh": 0.0, "parting_N5–C6_Å": 2.12, "bonded": "C to 1 Sc; H to 1 Sc; N to 2 Sc (×2); C to 2 Sc"}, "after": {"eV_against_the_top_on_the_structures_mesh": -0.07, "parting_N5–C6_Å": 2.67, "bonded": "C to 1 Sc; H to 1 Sc; N to 2 Sc (×2); C to 2 Sc"}}, "at_the_top": {"bonds_to_the_slab_Å": {"C1–Sc(s)": [2.6], "H2–Sc(s)": [2.18], "N5–Sc(s)": [1.99, 2.24], "C6–Sc(s)": [2.38, 2.43], "N11–Sc(s)": [2.36, 2.37]}, "own_bonds_Å": {"C1–H2": 1.15, "C1–N5": 1.42, "C6–C7": 1.51, "C6–N11": 1.36, "N11–C12": 1.48}, "bader_charge_e": -1.8, "bader_charges_e": {"C1": 0.35, "N5": -1.2, "C6": 0.12, "C7": 0.01, "N11": -1.23, "C12": 0.3}, "work_function_eV": {"clean": 2.93, "with_it": 2.8}, "d_band_centre_of_the_bonded_atoms_when_clean_eV": 1.38, "largest_move_of_a_slab_atom_Å": 0.82, "wavenumbers_cm-1": "157i 71 104 129 134 165 188 208 220 253 256 279 328 350 372 494 605 840 946 989 1036 1040 1061 1078 1128 1149 1250 1341 1355 1385 1395 1400 1420 1428 1449 1503 2459 2812 2873 2877 2887 2926 2939 2948 2969", "structure_Å": "C1 0.00 0.00 2.68; H2 -0.97 -0.47 2.27; H3 -0.34 0.46 3.63; H4 0.62 -0.90 2.92; N5 0.64 0.90 1.79; C6 2.70 0.40 1.89; C7 3.01 1.09 3.20; H8 2.44 0.69 4.06; H9 4.09 0.98 3.43; H10 2.81 2.17 3.14; N11 2.89 -0.95 1.80; C12 3.32 -1.72 2.99; H13 2.62 -1.61 3.83; H14 4.33 -1.42 3.34; H15 3.38 -2.79 2.73; Sc(s) -0.68 0.07 0.18; Sc(s) 1.66 2.08 0.57; Sc(s) 4.34 -0.06 0.15; Sc(s) 2.20 -2.53 0.18"}}, "notes_on_the_results": {"doubts": ["The top moves an atom of the slab by 0.82 Å, so it doesn't simply lie on the face as that was cut."]}, "run_times": ["a search for a fragment's poses with the learned potential PET-MAD (79 atoms): 779 s on 16 vCPUs (Intel Xeon).", "a search for a step's saddles with the learned potential PET-MAD (79 atoms): 1,163 s on 16 vCPUs (Intel Xeon).", "rev-vdW-DF2 search for a saddle and its ends in our DFT code, with the learned potential PET-MAD choosing the steps, 2 runs (79 atoms): 329 to 1,052 s each on 16 vCPUs (AMD EPYC, Intel Xeon).", "rev-vdW-DF2 relaxation of a slab in our DFT code (64 atoms): 66 s on 16 vCPUs (Intel Xeon).", "rev-vdW-DF2 single point on a slab in our DFT code, with a search for lower electronic states, 3 runs (64 to 79 atoms): 26 to 242 s each on 16 vCPUs (AMD EPYC, Intel Xeon).", "r²SCAN+rVV10 single point on a slab in our DFT code, with a search for lower electronic states, 2 runs (64 to 79 atoms): 99 to 393 s each on 16 vCPUs (AMD EPYC, Intel Xeon).", "optB88-vdW single point on a slab in our DFT code, with a search for lower electronic states, 2 runs (64 to 79 atoms): 34 to 87 s each on 16 vCPUs (AMD EPYC, Intel Xeon).", "RPBE single point on a slab in our DFT code, with a search for lower electronic states, 2 runs (64 to 79 atoms): 48 to 71 s each on 16 vCPUs (Intel Xeon).", "searches for saddles and their ends with a learned potential, and not DFT (79 atoms): 25 s on one shared H100.", "rev-vdW-DF2 force constants of an adsorbate by finite differences in our DFT code, 3 runs (79 atoms): 323 to 792 s each on 16 vCPUs (AMD EPYC, Intel Xeon)."]}